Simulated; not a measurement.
{"formula": "RhGeSbO6", "space_group": "P-31c", "property": "electric field gradients and quadrupole couplings", "method": {"name": "r²SCAN", "program": "dft", "known_error": "In our tests on 74 crystals, 83 quadrupole couplings of various elements lay typically 10% from the measured ones, and within 25% four times in five, though small ones can be far off."}, "notes": ["The gradients are for atoms at rest. Vzz is the tensor's principal value of largest size. A coupling is the size of eQVzz/h, for the isotope's tabulated quadrupole moment Q (Stone, IAEA, INDC(NDS)-0833, 2021).", "Spin–orbit coupling is left out, which can move the gradients at and beside Sb. In our tests it moved some heavy elements' by next to nothing, and Bi's in Bi₂Se₃ by over half.", "The remaining notes are on the crystal's structure and ground state.", "In our tests on compounds of Rh, Ir, Pd, Pt or Au with oxygen or a halogen, the gap in r²SCAN was typically 30 to 50% narrower than HSE06's, which may itself be too wide."], "values": {"sites": {"Rh": {"Vzz_1e21_V_per_m2": -1.48, "asymmetry": 0.0}, "Ge": {"Vzz_1e21_V_per_m2": 2.16, "asymmetry": 0.0, "isotope": "73Ge", "quadrupole_coupling_size_MHz": 10.2, "highest_NQR_line_MHz": 1.7}, "Sb": {"Vzz_1e21_V_per_m2": 6.29, "asymmetry": 0.0, "Vzz_axis": "along c", "isotope": "121Sb", "quadrupole_coupling_size_MHz": 82.6, "highest_NQR_line_MHz": 24.8}, "O": {"Vzz_1e21_V_per_m2": -13.8, "asymmetry": 0.29, "isotope": "17O", "quadrupole_coupling_size_MHz": 8.52, "highest_NQR_line_MHz": 2.52}}}, "structure": {"cell": {"a": 5.024, "c": 8.596}, "sites": [["Rh", "2b", 0, 0, 0], ["Ge", "2c", "1/3", "2/3", 0.25], ["Sb", "2d", "2/3", "1/3", 0.25], ["O", "12i", 0.0133, 0.3553, 0.1297]], "relaxed_in": "r²SCAN", "starting_structure": "a calculated one from the Alexandria database"}, "ground_state": {"method": "r²SCAN", "program": "dft", "energy_above_hull_meV_per_atom": 93, "magnetic_order": "none"}, "notes_on_the_results": {"notes": ["By Löwdin's projections, Sb's p orbital along the axis of Vzz holds 0.58 electrons, and the two across it 0.58 each on average. These counts move charge from anions to cations, so they compare only between sites with like neighbours, and to about 0.03 electron. In our tests an imbalance of under 0.2 electron followed the gradient poorly."]}, "run_times": {"this_property": ["r²SCAN single point with electric field gradients (18 atoms, 320 k-points): 14 s on 4 vCPUs (AMD EPYC).", "r²SCAN single point (18 atoms, 320 k-points): 17 s on 4 vCPUs (AMD EPYC).", "Together these used 2.1 vCPU-minutes."]}}